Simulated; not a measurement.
{"defect": "interstitial Na", "place": "1.6 Å into the amorphous InGaZnO₄ from interface 1, amorphous InGaZnO₄ under amorphous Al₂O₃", "stack": "amorphous Al₂O₃ on amorphous InGaZnO₄", "series": ["an interstitial at one place by the interface (at atom O134) in a stack of amorphous Al₂O₃ on amorphous InGaZnO₄, by its element"], "model": "The clean cell has 270 atoms and is 11.0 × 11.0 Å in the plane. It repeats 14 Å of amorphous InGaZnO₄ and 11 Å of amorphous Al₂O₃, with no vacuum. The periodic stack has 14 Å of amorphous InGaZnO₄ and 11 Å of amorphous Al₂O₃, with two abrupt interfaces and no hydrogen. Both glasses were melted and quenched together, with walls to keep their cations from mixing, on the learned potential NEP89, and then annealed on the learned potential PET-MAD, while a restraint kept the layers from polarising along the normal. This one was chosen from 8 that r²SCAN relaxed, by their energies, gaps, built-in fields and odd coordinations. r²SCAN aged it by keeping whichever of 630 local disturbances lowered it, and relaxed its atoms and its period at a fixed area. The disorder of so small a cell leaves a built-in field of about 0.4 V/nm in the amorphous InGaZnO₄, in r²SCAN. It is one model of many possible local structures.", "method": "Plane-wave PAW DFT in our DFT code, with waves that fade out about a cutoff of 510 eV and end at 561, the one k-point (¼, ¼, ¼) and 0.01 eV of Gaussian smearing. The meta-GGA r²SCAN and the screened hybrid HSE06 each relaxed all the atoms, at a fixed lattice. The learned potential PET-MAD, which knows no charge, relaxed 82 starts near this site and proposed 20 forms. Rough neutral single points, and then the relaxed states' orbitals, suggested which charges could be stable with the Fermi level between about 0.0 and 4.2 eV on HSE06's scale below. No charge past ±4 was tried, nor past ±2 in a cell that differs from the clean one only by an O atom or an added H. r²SCAN relaxed the likeliest forms, and some that were built by rule, with the charge +1 or 0. In each charge that it held, it also relaxed any new form among the lowest two that another learned potential found from those forms and 32 or more distortions. That search had two rounds, whose starts and forms are counted together, repeats included. The second had more and other distortions, and handed up to twice as many forms to r²SCAN. HSE06 relaxed the lowest of them and further starts, with the charge +1 or 0. Each charge's lowest state was then solved again, in every functional, with a free spin and a search for lower electronic states. A charge counts only if it stays at the defect. Its periodic images are removed by this study's own solution of Komsa and Pasquarello's model, with a Gaussian charge and a fitted dipole between layers of calculated permittivity, lined up at the far atoms. As a check, HSE06 relaxed each state again in a cell of twice the area, without that search. A layer's band edges are calculated apart, in the same functional on a k-mesh, and lined up by the potential at its inner atoms. They are the bulk material's, and lack a thin layer's confinement, though a monolayer's are those of the lone sheet. A crystal's have r²SCAN's shift from spin–orbit coupling, which nothing else has, and a glass's lie in the tails of its bands. No energy has vibrations or temperature.", "known_errors": "Against 10 measured levels of dangling bonds at Si and SiC under SiO₂, HSE06 was 0.58 eV off on average (28% of the gap). That failed our check, as it did no better between like cases than predicting no change. On Si its +1/0 levels were on average 0.31 eV too low (28%), and its 0/−1 levels 0.13 eV too high (12%). On SiC those of a C adatom over a second-layer C, which may not be the measured centre, were 2.01 eV too high (62%). Against 46 measured levels of main-group defects in bulk crystals, placed in the middle of such stacks' channels, HSE06 gave a value for 43, and was 0.13 eV off on average (7% of the gap). That missed our marks, but beat predicting no change between like cases. Against 24 measured levels of transition metals placed likewise, HSE06 was 0.18 eV off on average (13% of the gap). That passed our check. Against 9 measured levels in insulators, which are less surely assigned, HSE06 gave a value for 7, and was 0.54 eV off on average (8% of the insulator's calculated gap), mostly too low. That missed our marks, but beat predicting no change between like cases. Against 36 measured valence offsets at insulators, HSE06 was 0.73 eV off on average (36% of their size), mostly too low. That missed our marks, but beat predicting no change between like cases. HSE06's isotropic hyperfine couplings were a median of 22% from 9 measured ones. That missed our marks, but beat predicting no change between like cases. This stack's HSE06 barrier for holes from amorphous InGaZnO₄ into amorphous Al₂O₃, as a mean over its interfaces, is 1.21 eV (127%) under one laboratory's measurement, and has the opposite sign, so which side's band edge is the higher is probably wrong here. A 4×4 k-mesh moved r²SCAN's formation energies of seven defects by up to 0.03 eV (about 1%) in a stack on Si that is 12 Å wide, and a Si vacancy's by 0.18 eV (about 5%) in one of 11 Å. The search for forms had one round unless the method says two, and it can miss a lower one, above all in a glass. After one round, a harder search put some charge over 0.1 eV lower in r²SCAN in 18 of 70 random defects, by 0.55 eV on average (19% of those formation energies) and up to 1.3. After two, a third round did so in 8 of 50 others, by 0.47 eV on average (23% of those formation energies) and up to 1.0. A state with fewer than two unpaired electrons had our DFT code's light search for lower electronic states, and its standard one lowered none of 180 such states. In 139 defects, VASP's r²SCAN levels on the same structures differed by 0.02 eV on average (0.8% of the first layer's HSE06 gap).", "notes": ["None of the other charges that were tried gave HSE06 a deep level in that range. This cell can't show a shallow level.", "In HSE06 the valence band of amorphous Al₂O₃ reaches into the gap of amorphous InGaZnO₄, to 0.40 eV, so a level or a Fermi level under that lies in that band."], "conventions": "Edges, levels and orbitals count from each functional's own valence edge of amorphous InGaZnO₄, where that layer comes nearest to the defect. A formation energy has the Fermi level there, and exchanges atoms with bcc Na. A solid element has its r²SCAN structure, a dense k-mesh, and no spin unless it's Cr, Mn, Fe, Co or Ni. A hybrid's energy for a metal is a doubtful zero, as the program often warned there of an unstable state, and its search lowered Co and Ni by 0.1 to 0.3 eV an atom. Atoms keep their numbers in the clean stack. The near atoms' places count from the defect's centre, with z across the layers. Each is at its periodic image nearest that, so a bond may cross the cell's edge. An IAO charge is an atom's charge in our DFT code's intrinsic atomic orbitals.", "band_edges_eV": {"HSE06": {"amorphous InGaZnO₄": {"valence": 0.0, "conduction": 2.62}, "amorphous Al₂O₃": {"valence": 0.4, "conduction": 5.84}}, "HISS": {"amorphous InGaZnO₄": {"valence": 0.0, "conduction": 3.55}, "amorphous Al₂O₃": {"valence": 0.34, "conduction": 6.85}}, "TASK": {"amorphous InGaZnO₄": {"valence": 0.0, "conduction": 2.47}, "amorphous Al₂O₃": {"valence": 0.31, "conduction": 6.43}}, "r²SCAN": {"amorphous InGaZnO₄": {"valence": 0.0, "conduction": 1.51}, "amorphous Al₂O₃": {"valence": 0.38, "conduction": 4.75}}}, "lowest held charges as the Fermi level rises through the gap of amorphous InGaZnO₄": {"HSE06": ["+1"], "HISS": ["+1"], "TASK": ["+1"], "r²SCAN": ["+1"]}, "charge_states": [{"charge": "+1", "formation_energy_eV": {"HSE06": -4.05, "HISS": -4.7, "r²SCAN": -3.49}, "in_HSE06": {"net_spin_moment_mu_B": 0, "atoms": [{"atom": "Na271", "bonds_angstrom": {"O112": 2.208, "O84": 2.214, "O105": 2.303, "O130": 2.634}, "bond_angles_degrees": [57.8, 72.1, 108.2, 112.9, 120.5, 165.4], "iao_charge": 0.83}, {"atom": "Zn59", "bonds_angstrom": {"O112": 1.886, "O266": 1.924, "O224": 2.098, "O241": 2.222}, "bond_angles_degrees": [76.5, 80.7, 105.9, 113.3, 135.9, 147.6], "iao_charge": 1.51, "iao_charge_in_the_clean_stack": 1.52}, {"atom": "O84", "bonds_angstrom": {"Ga14": 1.803, "Ga7": 1.86, "Na271": 2.214}, "bond_angles_degrees": [99.4, 123.1, 136.6], "iao_charge": -0.86, "iao_charge_in_the_clean_stack": -0.89}], "new_bonds_angstrom": {"Ga6–O258": 2.11, "Zn59–O224": 2.1, "O84–Na271": 2.21, "O105–Na271": 2.3, "O112–Na271": 2.21, "O130–Na271": 2.63}, "broken_bonds_angstrom": {"Zn59–O84": 3.4}, "largest_move_of_a_host_atom_angstrom": {"within 5 Å": 1.11, "beyond": 0.44}, "included_correction_for_periodic_images_eV": 0.05, "near_atoms_angstrom": {"Na271": [0.0, 0.0, 0.0], "O112": [-1.49, -1.61, -0.25], "O84": [-1.04, 1.8, 0.76], "O105": [1.99, -0.41, 1.08], "O130": [1.3, -2.28, -0.26], "O241": [-1.19, 0.9, -2.35], "O90": [1.84, 0.8, -2.1], "Zn59": [-2.58, -0.45, -1.27], "In40": [2.71, -0.79, -0.95], "Al149": [1.58, -2.08, 1.55], "Ga2": [0.41, 1.85, -2.4], "Al179": [-1.79, -2.05, 1.47], "Ga7": [0.34, 3.04, 0.62], "O119": [2.05, 2.23, 0.88], "Al169": [2.16, 0.94, 2.13], "O62": [-2.0, -0.51, 2.44], "O134": [-0.08, -2.29, 2.26], "Ga14": [-2.74, 2.26, 1.16], "O266": [-4.39, -0.34, -0.62], "O224": [-3.56, -0.09, -3.08]}}, "change of HSE06's formation energy in a cell of twice the area, eV": -0.01}], "charges_tried_and_not_held": {"HSE06": {"0": "an electron lay in the stack's own empty states, wholly or in part"}, "r²SCAN": {"0": "an electron lay in the stack's own empty states, wholly or in part"}}, "agreement_of_the_functionals": {"formation_energies_of_one_sign": "1 of 1"}, "run_times": ["r²SCAN relaxation in our DFT code (270 atoms): 71 s on 16 vCPUs (AMD EPYC).", "search of the defect's forms with the learned potential PET-MAD, 2 runs (271 atoms): 396 to 422 s each on 16 vCPUs (Intel Xeon).", "r²SCAN single point with a search for lower states in our DFT code (270 atoms): 135 s on 16 vCPUs (AMD EPYC).", "r²SCAN rough single points on the proposed forms in our DFT code, 3 runs (271 atoms): 149 to 272 s each on 16 vCPUs (Intel Xeon).", "r²SCAN relaxation in our DFT code, 9 runs (270 to 271 atoms): 13 to 28 s each on one H100.", "relaxations with a learned potential, and not DFT, 2 runs (271 atoms): 10 to 19 s each on one shared H100.", "r²SCAN single point with a search for lower states in our DFT code (271 atoms): 18 s on one H100.", "HSE06 relaxation in our DFT code (270 atoms): 19 s on one H200.", "HSE06 single point with a search for lower states in our DFT code (270 atoms): 35 s on one H200.", "HSE06 relaxation in our DFT code, 3 runs (271 to 541 atoms): 21 to 56 s each on one H100.", "HSE06 single point with a search for lower states in our DFT code (271 atoms): 43 s on one H100.", "HISS single point with a search for lower states in our DFT code, 2 runs (270 to 271 atoms): 61 to 63 s each on one H100.", "TASK single point with a search for lower states in our DFT code (271 atoms): 13 s on one H100.", "TASK single point with a search for lower states in our DFT code (270 atoms): 129 s on 16 vCPUs (AMD EPYC).", "HSE06 relaxation in our DFT code (540 atoms): 555 s on 60 vCPUs (Intel Xeon)."]}